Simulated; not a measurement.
{"formula": "C10H8MnN6O4S2", "space_group": "P-1", "property": "magnetocrystalline anisotropy and orbital moments", "method": {"name": "r²SCAN with spin–orbit coupling, in the projected form, by second variation", "program": "dft", "known_error": "On insulators with first-row d³ or high-spin d⁵ ions in our tests, it missed the measured anisotropy by up to 0.35 meV per magnetic atom. On eight of those in the DFT code, second variation missed by up to 0.13 meV, which was half of that crystal's measured value, and gave the wrong sign for one with a tiny anisotropy. r²SCAN has no unique form for spins that can tilt. On 60 random magnets with small cells, in the DFT code but with older PAW data and coarser k-meshes, the spin–orbit part in its multicollinear form, which we trust less, differed from the projected form's by a median of 21%, and had the other sign for 6. In the projected form, second variation came within 10% of self-consistent runs for 56 of the 58 of those that had both."}, "notes": ["The anisotropy is for 0 K, and includes the dipolar energy. We haven't tested the orbital moments against measurements.", "The remaining notes are on the crystal's structure and ground state.", "Without a U, the gap in r²SCAN+rVV10 of a compound with moments on an open d shell can be several times too narrow.", "r²SCAN+rVV10 can choose the wrong magnetic order, or give one to a crystal that really has none."], "structure": {"cell": {"a": 6.846, "b": 7.014, "c": 8.114, "alpha": 83.77, "beta": 67.2, "gamma": 75.21}, "sites": [["Mn", "1a", 0, 0, 0], ["C", "2i", 0.1562, 0.304, 0.6821], ["C", "2i", 0.1834, 0.9079, 0.5298], ["C", "2i", 0.1976, 0.0042, 0.3715], ["C", "2i", 0.3528, 0.5405, 0.9197], ["C", "2i", 0.4293, 0.3509, 0.9654], ["O", "2i", 0.0283, 0.177, 0.1865], ["O", "2i", 0.351, 0.8714, 0.9125], ["N", "2i", 0.0144, 0.0947, 0.3412], ["N", "2i", 0.0674, 0.2241, 0.8166], ["N", "2i", 0.4238, 0.6899, 0.9544], ["H", "2i", 0.2355, 0.5807, 0.8557], ["H", "2i", 0.3249, 0.8336, 0.5605], ["H", "2i", 0.3507, 0.0159, 0.266], ["H", "2i", 0.3739, 0.2279, 0.9445], ["S", "2i", 0.2802, 0.4119, 0.5006]], "relaxed_in": "r²SCAN+rVV10", "starting_structure": "a measured one from the Crystallography Open Database"}, "values": {"anisotropy_constant_MJ_per_m3": 0.014, "anisotropy_energy_meV_per_magnetic_atom": 0.03, "easy_axis": "[1 −0.38 −0.52]", "hard_axis": "[0.63 0.44 1]", "direction_is_clear_of_the_known_error": false, "orbital_moments_μB": {"spins along [1 −0.38 −0.52]": {"Mn": -0.003}, "spins along [0.07 1 −0.48]": {"Mn": -0.001}}}, "ground_state": {"method": "r²SCAN+rVV10", "program": "dft", "energy_above_hull_meV_per_atom": 455, "magnetic_order": "antiferromagnetic"}, "notes_on_the_results": {"notes": ["In the calculated order, spins are parallel out to 6.85 Å, and opposed in all of the Mn–Mn pairs at 7.01 Å and in all at 8.11 Å. The real crystal's pattern can be another.", "Spin–orbit coupling is added to the collinear state by second variation. In r²SCAN the spin moments within atomic spheres are Mn ±3.95 μB. Without spin–orbit coupling, and on a rough k-mesh, the gap is about 1.1 eV.", "The easiest direction comes out as [1 −0.38 −0.52]. Spins along [0.07 1 −0.48] cost 0.0305 meV per magnetic atom more, and along [0.63 0.44 1], the hardest, 0.0607. The barrier between the first two is K = 0.0140 MJ/m³. K is less than semilocal functionals usually miss by in an insulator, so which direction is easier isn't settled.", "In meV per magnetic atom, the energy along [0.07 1 −0.48] less that along [1 −0.38 −0.52] is made of +0.0279 from spin–orbit coupling in second variation and +0.0026 from the dipolar fields between the atoms (without a sample's shape). Half the change in each element's spin–orbit energy is Mn +0.0220, C +0.0014, O −0.0061, N −0.0014, H +0.0000, S +0.0116. That splits what two elements cause together equally between them, and would add up to the first part if second order were exact.", "Orbital moments are means over a site's atoms, projected on orthogonalised (Löwdin) atomic orbitals, in second variation, and positive where parallel to the atom's spin.", "The dipolar part is summed over the spin density of the run without spin–orbit coupling. It leaves out each atom's field on itself, taking an atom to be all the points that lie nearest to it. With touching spheres as the atoms, it would be +0.0115 meV per magnetic atom, in place of +0.0026.", "In its projected form, r²SCAN sees the spin density only along the direction that is being tested, so a tilt of the spins away from that direction has no exchange field.", "The finest k-mesh has 128 points, with a smearing of 0.05 eV. The directions are compared by their free energies at that smearing. The PAW data and the cutoff, of 594 eV, are the defaults of the DFT code.", "The remaining notes are on the crystal's structure and ground state.", "Its volume ends 5% smaller than in the measured structure from which it began. The calculation leaves out thermal and zero-point expansion."]}, "run_times": {"this_property": ["r²SCAN single point (62 atoms, 16 k-points, spin-polarised): 35 s on 8 vCPUs (Intel Xeon).", "NumPy and SciPy, dipolar sum over the spin density: 74 s on 8 vCPUs (Intel Xeon).", "r²SCAN single point with force-theorem magnetic anisotropy, continued from the converged state, 2 runs (62 atoms, 16 k-points, spin-polarised): 2.1 min and 13 min (128-point k-mesh for the non-self-consistent bands) on 8 vCPUs (Intel Xeon).", "Together these used 2.2 vCPU-hours."]}}